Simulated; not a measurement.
{"formula": "Li4TaVO6", "space_group": "C2", "property": "relaxed structure and formation energy", "method": {"name": "r²SCAN+U (U = 1 eV on V)", "program": "dft", "known_error": "On oxides and halides with a U in our tests, it missed measured formation enthalpies by 0.03 eV per atom and volumes by 1% on average. Its competing phases and elements may have used any of our builds. Put on one zero, their energies agreed within 0.13 meV per atom in nine of ten, but about one magnetic run in fifty ended in another state."}, "notes": ["A learned potential took the relaxation's first steps, and DFT finished it. No distortion of lower symmetry was looked for, except any that an order of spins or orbitals brings, so the crystal may be unstable against one.", "The values with spin–orbit coupling rest on a further run, with no atom moved and the spins started along c. All the others leave it out.", "The hull is built from a list of measured and predicted phases of these elements, in the same method. Most of those were relaxed by a learned potential and then loosely by DFT, which in a few left the potential's cell as it was.", "The energies of the metals with a U, and of O₂, F₂ and Cl₂, each have a shift that is fitted to measured formation enthalpies.", "A label such as Li1 counts that element's sites, in the structure's order.", "The formation energy is relative to bcc Li, bcc Ta, V's fitted energy and O₂'s fitted energy.", "Our list of phases has no other structure of this formula, so none was compared.", "Its gap is called direct or indirect in the zone of the magnetic cell, which is twice as large as the crystal's primitive cell and folds its bands.", "In our tests on oxides, the gap in r²SCAN with a U missed measured ones by 0.5 eV on average, and was about as often too wide as too narrow.", "r²SCAN+U can choose the wrong magnetic order, or give one to a crystal that really has none."], "caution": "Some of these results are doubtful; see the notes after them.", "values": {"formation_energy_eV_per_atom": -2.672, "energy_above_hull_meV_per_atom": 11, "band_gap_eV": 1.51, "gap_is_direct": true, "least_direct_gap_eV": 1.51, "density_g_per_cm3": 5.36, "volume_Å3_per_atom": 9.17, "magnetic_order": "antiferromagnetic", "kind_of_order_is_decided_in_this_method": true, "net_moment_μB_per_formula_unit": 0.0, "formation_energy_with_spin_orbit_eV_per_atom": -2.671, "band_gap_with_spin_orbit_eV": 1.51, "dimensions_of_bonding": 3, "is_polar": true, "nearest_neighbours_Å": {"Ta–O": 1.96, "V–O": 1.98, "Li–O": 2.09}, "neighbours": {"Li1, Li2 and Li3": "6 O at 2.09 to 2.26 Å [LiO₆ octahedron, angles 82 to 99°]", "Li4": "6 O (2 at 2.10, 2 at 2.12 and 2 at 2.14 Å) [LiO₆ octahedron, angles 84 to 95°]", "Ta": "6 O (2 at 1.96, 2 at 2.00 and 2 at 2.01 Å) [TaO₆ octahedron, angles 84 to 93°]", "V": "6 O (2 at 1.98, 2 at 2.02 and 2 at 2.08 Å) [VO₆ octahedron, angles 83 to 93°]", "O1, O2 and O3": "1 Ta at 1.96 to 2.01 Å, 1 V at 1.98 to 2.08 Å and 4 Li at 2.09 to 2.26 Å"}, "shortest_distances_of_other_pairs_Å": {"Li–Li": 2.8, "Li–Ta": 2.92, "Li–V": 2.92, "Ta–V": 2.94}, "lowest_mixture_of_other_formulas": [{"formula": "Li3TaO4", "space_group": "C2/c", "share_of_atoms": 0.667, "formation_energy_eV_per_atom": -2.784, "structure_is_from": "the Materials Project"}, {"formula": "LiVO2", "space_group": "R-3m", "share_of_atoms": 0.333, "formation_energy_eV_per_atom": -2.481, "structure_is_from": "the Materials Project"}], "energy_above_that_mixture_meV_per_atom": 11}, "structure": {"cell": {"a": 5.16, "b": 8.843, "c": 5.142, "beta": 110.22}, "sites": [["Li", "2a", 0, 0, 0], ["Li", "2a", 0, 0.3162, 0], ["Li", "2a", 0, 0.6737, 0], ["Li", "2b", 0, 0.1608, 0.5], ["Ta", "2b", 0, 0.4906, 0.5], ["V", "2b", 0, 0.8307, 0.5], ["O", "4c", 0.2244, 0.6601, 0.7302], ["O", "4c", 0.246, 0.4858, 0.2718], ["O", "4c", 0.2459, 0.3382, 0.738]], "relaxed_in": "r²SCAN+U (U = 1 eV on V)", "before_relaxation": {"source": "a calculated one from the Open Quantum Materials Database", "space_group": "C2", "cell": {"a": 5.135, "b": 8.871, "c": 5.114, "beta": 109.55}, "sites": [["Li", "2a", 0, 0, 0], ["Li", "2a", 0, 0.3153, 0], ["Li", "2a", 0, 0.6664, 0], ["Li", "2b", 0, 0.16, 0.5], ["Ta", "2b", 0, 0.4958, 0.5], ["V", "2b", 0, 0.8279, 0.5], ["O", "4c", 0.2323, 0.6573, 0.7402], ["O", "4c", 0.241, 0.4878, 0.2656], ["O", "4c", 0.2491, 0.3353, 0.7314]]}}, "notes_on_the_results": {"notes": ["Through their 6 O, Li1 to Li3 each share edges with 8 Li, 2 Ta and 2 V, and corners with 2 Li (Li–O–Li 172 to 175°), 2 Ta and 2 V. Through its 6 O, Li4 shares edges with 6 Li, 3 Ta and 3 V, and corners with 6 Li (Li–O–Li 172 to 175°). Through its 6 O, Ta shares edges with 9 Li and 3 V, and corners with 6 Li. Through its 6 O, V shares edges with 9 Li and 3 Ta, and corners with 6 Li.", "Occupations of the d shells' natural orbitals, out of 1 for each spin, with U = 1 eV on V: V, majority 0.98 × 2, 0.29, 0.22, 0.15 and minority 0.23, 0.21, 0.11, 0.09, 0.08.", "The electrons with a U may settle in several states, and this is the lowest that a search found in this cell."]}, "run_times": {"relaxation_and_ground_state": ["The learned potential PET-OMat, first guess at the structure, which DFT may not use (12 atoms): 9 s on 4 vCPUs (AMD EPYC).", "r²SCAN+U single point, 11 runs: from 15 s (12 atoms, 84 k-points, light settings) to 67 s (12 atoms, 84 k-points, spin-polarised) on 4 vCPUs (Intel Xeon), summing to 7.0 min.", "r²SCAN+U single point, 7 runs (spin-polarised): from 10 s (24 atoms, 36 k-points, light settings) to 2.0 min (24 atoms, 224 k-points) on 16 vCPUs (Intel Xeon), summing to 4.3 min.", "r²SCAN+U search for the lowest filling of the orbitals, 2 runs (spin-polarised, light settings): 41 s (24 atoms, 12 k-points) and 2.3 min (12 atoms, 3×3×3 k-mesh) on 4 vCPUs (Intel Xeon).", "r²SCAN+U relaxation (12 atoms, 84 k-points, spin-polarised, 9 steps): 24 s on 16 vCPUs (Intel Xeon).", "r²SCAN+U single point with band energies, 3 runs (24 atoms, spin-polarised): from 22 s (224 k-points, bands at 25 k-points) to 3.6 min (224 k-points, bands at 132 k-points) on 16 vCPUs, summing to 4.3 min.", "r²SCAN+U+SOC single point with band energies (24 atoms, 36 k-points, bands at 12 k-points): 15 s on 16 vCPUs (AMD EPYC).", "Together these used 3.1 vCPU-hours."]}}